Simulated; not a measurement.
{"formula": "Cs3Pb2I2Cl5", "space_group": "I4/mmm", "property": "orbital make-up of the electronic states", "method": {"name": "r²SCAN+rVV10, with Löwdin's projections of the states", "program": "our DFT code", "known_error": "In our tests on 61 crystals, our DFT code and VASP agreed within 0.05 eV on a centre and 1 point on a share nine times in ten, but another choice of orbitals often changes a share by 10 to 60% of itself, and typically moves a centre by 0.1 eV, or by 0.3 for an early metal's d and 0.7 for a metal's p."}, "notes": ["Our DFT code projects the states on free atoms' orbitals, made orthogonal by Löwdin's method, and our own script averages over energy, so counts and shares are approximate.", "A shell's centre is the mean energy of the middle 80% of its filled states, over all its element's atoms, and its marks are the means around their 10% and 90% points. Its count includes its share of the bonds, so a formally empty shell has one too.", "Energies are from the valence-band top, and states are counted down to −17 eV. A shell may have gaps between its marks, so its centre is a mean and needn't be a level. Weight in a distant band can pull a mark far out, and the centre too.", "The shares of the highest filled and the lowest empty state are means over any states that are degenerate with them. Those within 0.3 eV can differ, since a flatter band nearby can outweigh that state.", "The rest of the states lies in shells that aren't named, such as most elements' outer s, or in no orbital, as between the atoms. Most metals' empty p shells aren't projected on, so their neighbours' counts and shares take in part of that weight.", "The empty d shell of Cs isn't projected on, so the other atoms' shares take in part of that weight.", "These states are calculated without spin–orbit coupling, which would split Cs 5p, I 5p and Pb 6p.", "The remaining notes are on the crystal's structure and ground state.", "Without spin–orbit coupling, the gap in r²SCAN+rVV10 of a halide of Tl or Pb is typically about 10% too narrow.", "With spin–orbit coupling a gap in r²SCAN+rVV10 is usually too narrow, so it needn't be nearer the real one than the gap without."], "structure": {"cell": {"a": 5.627, "c": 29.849}, "sites": [["Cs", "2a", 0, 0, 0], ["Cs", "4e", 0, 0, 0.1709], ["Pb", "4e", 0, 0, 0.4052], ["I", "4e", 0, 0, 0.2987], ["Cl", "2b", 0, 0, 0.5], ["Cl", "8g", 0, 0.5, 0.0888]], "relaxed_in": "r²SCAN+rVV10", "starting_structure": "a calculated one from the Alexandria database"}, "values": {"filled_shells": {"Cs 5p": {"electrons_per_atom": 6.0, "centre_eV": -7.82, "lower_mark_eV": -7.9, "upper_mark_eV": -7.7}, "Pb 6s": {"electrons_per_atom": 1.9, "centre_eV": -6.71, "lower_mark_eV": -9.3, "upper_mark_eV": -1.0}, "Pb 6p": {"electrons_per_atom": 1.4, "centre_eV": null, "lower_mark_eV": null, "upper_mark_eV": -1.9}, "I 5p": {"electrons_per_atom": 5.6, "centre_eV": -1.26, "lower_mark_eV": -2.2, "upper_mark_eV": -0.8}, "Cl 3p": {"electrons_per_atom": 5.6, "centre_eV": -2.78, "lower_mark_eV": -4.3, "upper_mark_eV": -1.9}}, "shares_within_0.3_eV_of_the_valence_band_top_percent": {"Cl 3p": 37, "I 5p": 33, "Pb 6s": 25, "Pb 6p": 3, "the rest": 2}, "shares_within_0.3_eV_of_the_conduction_band_bottom_percent": {"Pb 6p": 82, "Cl 3p": 2, "I 5p": 1, "the rest": 15}, "shares_of_the_highest_filled_state_percent": {"Cl 3p": 42, "Pb 6s": 28, "I 5p": 28, "the rest": 2}, "shares_of_the_lowest_empty_state_percent": {"Pb 6p": 83, "I 5p": 1, "the rest": 16}}, "ground_state": {"method": "r²SCAN+rVV10", "program": "our DFT code", "energy_above_hull_meV_per_atom": 7, "magnetic_order": "none"}, "notes_on_the_results": {"notes": ["Part of Pb 6p lies far down, among the s bands, which pull its lower mark down to −15.1 eV, and can pull its centre too, which comes out at −5.27 eV, so neither is given as a value.", "The highest energy at which Cs 5p holds most of the states is −7.67 eV, with no empty range between that and the next filled states."]}, "run_times": {"this_property": ["Our DFT code, r²SCAN+rVV10 single point with density of states (12 atoms, 5×5×5 k-mesh, 10×10×10 k-mesh for the density of states): 41 s on 16 vCPUs (Intel Xeon)."]}}